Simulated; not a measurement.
{"formula": "Sr2PdCu3Ge4", "space_group": "P-4m2", "property": "electric field gradients and quadrupole couplings", "method": {"name": "r²SCAN", "program": "our DFT code", "known_error": "In our tests on 74 crystals, 83 quadrupole couplings of various elements lay typically 10% from the measured ones, and within 25% four times in five, though small ones can be far off."}, "notes": ["The gradients are for atoms at rest. Vzz is the tensor's principal value of largest size. A coupling is the size of eQVzz/h, for the isotope's tabulated quadrupole moment Q (Stone, IAEA, INDC(NDS)-0833, 2021). A site's number counts its element's sites in the structure's order.", "The gradient at Pd is what is left of large parts that cancel. In our repeats of gradients over 0.3 × 10²¹ V/m² that passed our other checks, our DFT code's and VASP's sizes differed by over a quarter at 3 of 36 sites of Pd and 12 of 55 of Pt."], "caution": "Some of these results are doubtful; see the notes after them.", "values": {"sites": {"Sr": {"Vzz_1e21_V_per_m2": 1.02, "asymmetry": 0.56, "isotope": "87Sr", "quadrupole_coupling_size_MHz": 7.49, "highest_NQR_line_MHz": 1.22}, "Pd": {"Vzz_1e21_V_per_m2": 3.17, "asymmetry": 0.0, "isotope": "105Pd", "quadrupole_coupling_size_MHz": 50.5, "highest_NQR_line_MHz": 15.2}, "Cu1": {"Vzz_1e21_V_per_m2": 0.83, "asymmetry": 0.0, "Vzz_axis": "along c", "isotope": "63Cu", "quadrupole_coupling_size_MHz": 4.42, "highest_NQR_line_MHz": 2.21}, "Cu2": {"Vzz_1e21_V_per_m2": -0.27, "asymmetry": 0.78, "Vzz_axis": "along c (towards a neighbouring Ge)", "isotope": "63Cu", "quadrupole_coupling_size_MHz": 1.44, "highest_NQR_line_MHz": 0.791}, "Ge1": {"Vzz_1e21_V_per_m2": -11.8, "asymmetry": 0.0, "isotope": "73Ge", "quadrupole_coupling_size_MHz": 56.0, "highest_NQR_line_MHz": 9.34}, "Ge2": {"Vzz_1e21_V_per_m2": -11.4, "asymmetry": 0.0, "isotope": "73Ge", "quadrupole_coupling_size_MHz": 54.0, "highest_NQR_line_MHz": 9.0}, "Ge3": {"Vzz_1e21_V_per_m2": 1.8, "asymmetry": 0.53, "isotope": "73Ge", "quadrupole_coupling_size_MHz": 8.54, "highest_NQR_line_MHz": 1.39}}}, "structure": {"cell": {"a": 4.302, "c": 10.141}, "sites": [["Sr", "2g", 0, 0.5, 0.2507], ["Pd", "1a", 0, 0, 0], ["Cu", "1b", 0.5, 0.5, 0], ["Cu", "2g", 0, 0.5, 0.6268], ["Ge", "1c", 0.5, 0.5, 0.5], ["Ge", "1d", 0, 0, 0.5], ["Ge", "2g", 0, 0.5, 0.8731]], "relaxed_in": "r²SCAN", "starting_structure": "a calculated one from the Alexandria database"}, "ground_state": {"method": "r²SCAN", "program": "our DFT code", "energy_above_hull_meV_per_atom": 45, "magnetic_order": "none"}, "notes_on_the_results": {"notes": ["At Cu1, a coarser mesh of k-points changes the gradient by 10%.", "At Cu2, a coarser mesh of k-points changes the gradient by 24%.", "By Löwdin's projections, Cu1's d orbitals hold 9.69 electrons, and dxy + dx²−y² − (dxz + dyz)/2 − dz² is −0.01, with z along the axis of Vzz; Cu2's d orbitals hold 9.68 electrons, and dxy + dx²−y² − (dxz + dyz)/2 − dz² is −0.02, with z along the axis of Vzz. These counts move charge from anions to cations, so they compare only between sites with like neighbours, and to about 0.03 electron. A positive imbalance makes Vzz more positive, but uneven p orbitals, which aren't counted, often outweigh it.", "At Sr, Pd, Ge1, Ge2 and Ge3, a coarser mesh of k-points may change the gradient by up to a quarter, or by 0.04 × 10²¹ V/m² where it is small."]}, "run_times": {"this_property": ["Our DFT code, r²SCAN single point with electric field gradients (10 atoms, 2,250 k-points): 38 s on 16 vCPUs (AMD EPYC).", "Our DFT code, r²SCAN single point with electric field gradients (10 atoms, 968 k-points): 66 s on 4 vCPUs (AMD EPYC).", "Our DFT code, r²SCAN single point (10 atoms, 486 k-points): 51 s on 4 vCPUs (AMD EPYC).", "Together these used 18 vCPU-minutes."]}}